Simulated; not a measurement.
{"formula": "Na2ZnPH", "space_group": "P2_1/m", "property": "effective masses", "method": {"name": "r²SCAN without spin–orbit coupling or phonons, as the bare bands' conductivity masses, averaged over each edge's carriers at 300 K", "program": "The DFT code and BoltzTraP2 26.3.1", "known_error": "In our tests against HSE06 with spin–orbit coupling, r²SCAN's mean masses were 8% off for the electrons of 12 semiconductors and 13% off for the holes of nine, which were mostly too light."}, "notes": ["A carrier's mass is the harmonic mean over directions.", "The distance to the next band is the least at one k-point, among the states within 0.1 eV of the edge.", "Coordinates of k are in the reciprocal axes of the conventional cell.", "The remaining notes are on the crystal's structure and ground state.", "The gap in r²SCAN is typically 20 to 30% too narrow, by our tests."], "structure": {"cell": {"a": 6.254, "b": 4.001, "c": 7.098, "beta": 107.52}, "sites": [["Na", "2e", 0.1117, 0.25, 0.3771], ["Na", "2e", 0.2639, 0.25, 0.9544], ["Zn", "2e", 0.5717, 0.25, 0.668], ["P", "2e", 0.6369, 0.25, 0.3227], ["H", "2e", 0.8398, 0.25, 0.8301]], "relaxed_in": "r²SCAN", "starting_structure": "a calculated one from the Alexandria database"}, "values": {"electron_mass_mₑ": 0.53, "electron_masses_by_direction_mₑ": {"along b": 0.35, "at 13° from the normal to the bc plane": 0.49, "at 13° from c": 1.4}, "electron_density_of_states_mass_mₑ": 1.0, "effective_density_of_conduction_states_at_300_K_per_cm3": 2.7e+19, "conduction_bottom_at": "near k = (0, 0.45, 0)", "distance_to_the_next_conduction_band_eV": 0.0, "hole_mass_mₑ": 0.48, "hole_masses_by_direction_mₑ": {"along b": 0.17, "at 2° from c": 4.8, "at 2° from the normal to the bc plane": 28}, "hole_density_of_states_mass_mₑ": 2.1, "effective_density_of_valence_states_at_300_K_per_cm3": 7.8e+19, "valence_top_at": "Γ", "distance_to_the_next_valence_band_eV": 0.25}, "ground_state": {"method": "r²SCAN", "program": "dft", "energy_above_hull_meV_per_atom": 17, "magnetic_order": "none"}, "run_times": {"this_property": ["r²SCAN single point with band energies, 2 runs (10 atoms, 54 k-points): 6 s (bands at 2 k-points) and 12 s (bands at 91 k-points) on 4 vCPUs (Intel Xeon).", "r²SCAN single point with band energies, 4 runs (10 atoms, 54 k-points): from 3 s (bands at 249 k-points) to 24 s (bands at 320 k-points) on 16 vCPUs, summing to 44 s.", "BoltzTraP2, band interpolation and Boltzmann transport (10 atoms, 4 bands, 597 irreducible k-points): 5 s on 4 vCPUs (AMD EPYC).", "Together these used 13 vCPU-minutes."]}}